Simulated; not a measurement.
{"formula": "Cu2ZnGeTe2S2", "space_group": "Fmm2", "property": "surface energy and work function", "of": {"face": "(1 1 1)", "terminations": ["half a plane of Zn, with S at 0.76 Å beneath it as cut", "half a plane of Zn, with Te at 0.51 Å beneath it as cut"]}, "method": {"name": "r²SCAN on a slab", "program": "dft", "known_error": "In our r²SCAN tests, work functions were 0.2 eV too low on average and up to 0.7 (37 faces of 16 crystals), and five elements' mean surface energies within 21% of measurement; compounds' are untested."}, "notes": ["The surface stress is rough: in our test on one face of a metal, it went from 0.8 to 1.9 N/m with the mesh and the thickness.", "The cut leaves half of one plane on each side, and a face that ends in a whole plane can have very different values.", "The cut breaks 2.8 Cu–S (2.30 Å), 2.8 Cu–Te (2.56 Å), 2.8 Zn–S (2.43 Å) and 2.8 Zn–Te (2.62 Å) bonds per nm², for the two new faces together.", "The slab's two sides differ, so its energy and stress are their means, and any pair of numbers is in the order of the terminations.", "The slab is bare and stoichiometric. A learned potential (PET-OMat) chose its cut and starting positions, from which r²SCAN relaxed it, with its middle held. A reconstruction may have been missed, and no other thickness was tried.", "The values leave out spin–orbit coupling.", "The remaining notes are on the crystal's structure and ground state.", "r²SCAN puts Cu's and Ag's filled d levels too high, so such a compound's gap is typically 0.6 to 1.1 eV too narrow, and can close."], "caution": "Some of these results are doubtful; see the notes after them.", "values": {"mean_surface_energy_J_per_m2": 0.35, "work_function_eV": null, "mean_tensile_surface_stress_averaged_over_directions_N_per_m": 0.2, "outer_atoms_move_out_from_slab_middle_A": [{"Zn": -1.96}, {"Zn": -0.64}]}, "structure": {"cell": {"a": 7.926, "b": 8.093, "c": 11.292}, "sites": [["Cu", "8b", 0.25, 0.25, 0], ["Zn", "4a", 0, 0, 0.2077], ["Ge", "4a", 0, 0, 0.7165], ["Te", "8c", 0, 0.2484, 0.3559], ["S", "8d", 0.2385, 0, 0.596]], "relaxed_in": "r²SCAN", "starting_structure": "a calculated one from the Open Quantum Materials Database", "slab": {"atoms": 48, "thickness_A": 15.2, "surface_cell": {"a": 6.9, "b": 10.63, "gamma": 102.7}}}, "ground_state": {"method": "r²SCAN", "program": "dft", "energy_above_hull_meV_per_atom": 87, "magnetic_order": "none"}, "notes_on_the_results": {"notes": ["The crystal has next to no gap, but the slab has one of 0.43 eV, and its Fermi level is taken at the middle of that. So its levels are unreliable, and aren't given as values.", "Relaxing moves Zn atoms by up to 2.0 Å, so the values are of a face that has rearranged, and may no longer end as it was cut.", "The atoms of so soft a crystal can stay where the learned potential left them, with forces under the limit, so the outer atoms' moves are unsure."]}, "run_times": {"this_property": ["The learned potential PET-OMat, first guess at the structure, which DFT may not use (8 atoms): 11 s on 4 vCPUs (AMD EPYC).", "The learned potential PET-OMat, screening and relaxations of candidate slabs, 3 runs (at most 112 atoms): from 90 s (1 face) to 5.0 min (13 faces) on 16 vCPUs, summing to 8.0 min.", "r²SCAN relaxation in a fixed cell, 5 runs (cell with vacuum): from 57 s (24 atoms, 36 k-points, 6 steps) to 5.2 min (48 atoms, 28 k-points, 13 steps) on 16 vCPUs (AMD EPYC), summing to 13 min.", "r²SCAN single point, 9 runs: from 27 s (8 atoms, 1,200 k-points) to 3.4 min (48 atoms, 48 k-points, cell with vacuum) on 16 vCPUs (AMD EPYC), summing to 14 min.", "r²SCAN single point with band energies (48 atoms, 48 k-points, bands at 17 k-points, cell with vacuum): 3.8 min on 16 vCPUs (AMD EPYC).", "Together these used 10 vCPU-hours.", "These runs were for 5 cuts of its faces together."]}}